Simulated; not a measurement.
{"formula": "Ni2Si", "space_group": "Pnma", "property": "the elastic constants, and the bulk, shear and Young's moduli", "method": {"name": "small strains, starting from the crystal as relaxed in PBE+D3", "program": "our DFT code", "run_in": "PBE+D3", "as_run": ["Our DFT code strained the relaxed crystal, in PBE+D3."], "in_general": "The cell is strained slightly along each independent direction, its atoms are relaxed, and the elastic constants are read from the stresses, in the ground state's own method and magnetic order. The moduli are Hill's means for a dense polycrystal at 0 K. They say how a perfect crystal gives at first, and nothing of when it yields or breaks. Our DFT code, VASP or ABINIT gives the forces and stresses, and our own scripts fit the constants to them. Outside our DFT code they also relax the atoms, and they correct VASP's stress for its cutoff."}, "notes": ["Our DFT code strained the relaxed crystal, in PBE+D3."], "values": {"bulk_modulus_in_GPa": 213, "shear_modulus_in_GPa": 73, "Young's_modulus_in_GPa": 196}, "structure": {"cell": {"a": 4.918, "b": 3.701, "c": 7.008}, "sites": [["Ni", "4c", 0.0422, 0.25, 0.2073], ["Ni", "4c", 0.1713, 0.25, 0.5604], ["Si", "4c", 0.2081, 0.25, 0.8867]], "relaxed_in": "PBE+D3", "starting_structure": "a measured one from the Crystallography Open Database"}, "notes_on_the_results": {"notes": ["Elastic constants in GPa (atoms relaxed under strains of about 2%, x along a and y in the plane of a and b): C₁₁ = 263, C₁₂ = 157, C₁₃ = 151, C₂₂ = 368, C₂₃ = 171, C₃₃ = 357, C₄₄ = 63.8, C₅₅ = 59.5, C₆₆ = 76.0.", "A polycrystal, by Hill's mean: bulk modulus 213 GPa, shear modulus 72.6 GPa, Young's modulus 196 GPa, Poisson's ratio 0.35."]}, "run_times": {"this_calculation": ["Our DFT code, PBE+D3 relaxation in a fixed cell for the elastic constants, 6 runs (12 atoms, 2,520 k-points): from 1.8 min to 3.4 min (both of those: 5 steps) on 16 vCPUs, summing to 14 min."]}}